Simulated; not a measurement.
{"series": "Ions by the loss of CO from M(acac)(CO), in the gas", "what_changes": "the central atom, M", "about": "These values are gathered from the members' own records, and the series may have further members that aren't given here. A pair of members is compared in the methods that have both. The methods disagree on it if two put it in opposite orders, each by more than any stated margin, and it's otherwise too close to tell if one is within that margin. Signs are counted likewise. A percentage is null where the mean size is within the margin. Agreement between methods doesn't show that they're right.", "quantities": [{"quantity": "the threshold at 0 K of dissociative ionisation, in eV", "methods_and_checks": ["A threshold is the least energy that an electron has to bring for the parts at rest, with no barrier or resonance calculated, and a negative one means that the step gives out energy. Single points in PySCF, in a triple-zeta basis with diffuse functions (quadruple zeta for CCSD(T)), on ωB97X-D3(BJ) structures, with a shared spin–orbit shift and, unless the value is vertical, zero-point energy. A member may never have been made. Each ion has the lowest form that any start reached. Other isomers weren't searched for, and may lie lower. The check that follows covers only the members that are marked as within it. On 16 measured thresholds of dissociative ionisation (of halomethanes, three hydrides and three carbonyls), ωB97M-V is off by a mean of 0.25 eV (2.1%), which passes the limit of 3% that was set beforehand, as do its trends."], "members": [{"member": "e⁻ + Ru(acac)(CO) → Ru(acac)⁺ + CO + 2 e⁻", "ωB97M-V": 8.79, "PBE0-D3(BJ)": 9.07, "r²SCAN-D4": 9.28, "B2GP-PLYP-D3(BJ)": 9.18}, {"member": "e⁻ + Co(acac)(CO) → Co(acac)⁺ + CO + 2 e⁻", "ωB97M-V": 8.2, "PBE0-D3(BJ)": 8.4, "r²SCAN-D4": 8.95, "B2GP-PLYP-D3(BJ)": 8.82}, {"member": "e⁻ + Rh(acac)(CO) → Rh(acac)⁺ + CO + 2 e⁻", "ωB97M-V": 8.99, "PBE0-D3(BJ)": 9.22, "r²SCAN-D4": 9.42, "B2GP-PLYP-D3(BJ)": 9.4}, {"member": "e⁻ + Ir(acac)(CO) → Ir(acac)⁺ + CO + 2 e⁻", "note": "ωB97M-V lies 0.39 eV outside the other functionals' range for this value, so the main value is unsure. In smaller compounds of transition metals where it did so, CCSD(T) usually lay towards the others.", "ωB97M-V": 9.64, "PBE0-D3(BJ)": 10.04, "r²SCAN-D4": 10.29, "B2GP-PLYP-D3(BJ)": 10.2}, {"member": "e⁻ + Cu(acac)(CO) → Cu(acac)⁺ + CO + 2 e⁻", "note": "The double hybrid lies 0.81 eV outside the other functionals' range for this value. Either side may be wrong, as where one determinant describes a species badly.", "ωB97M-V": 9.13, "PBE0-D3(BJ)": 9.12, "r²SCAN-D4": 9.33, "B2GP-PLYP-D3(BJ)": 10.13}], "agreement": {"margin": 0.05, "all methods": {"on_each_member's_sign": {"agree": 5, "disagree": 0}, "on_each_pair's_order": {"agree": 8, "disagree": 1, "too_close_to_tell": 1}}, "PBE0-D3(BJ) against ωB97M-V": {"on_each_member's_sign": {"agree": 5, "disagree": 0}, "on_each_pair's_order": {"agree": 8, "disagree": 1, "too_close_to_tell": 1}, "mean_difference": 0.22, "mean_absolute_difference_as_percent_of_the_mean_size": 2.5, "mean_absolute_difference_in_changes_between_members_as_percent_of_their_mean_size": 28.0}, "r²SCAN-D4 against ωB97M-V": {"on_each_member's_sign": {"agree": 5, "disagree": 0}, "on_each_pair's_order": {"agree": 8, "disagree": 1, "too_close_to_tell": 1}, "mean_difference": 0.504, "mean_absolute_difference_as_percent_of_the_mean_size": 5.6, "mean_absolute_difference_in_changes_between_members_as_percent_of_their_mean_size": 41.0}, "B2GP-PLYP-D3(BJ) against ωB97M-V": {"on_each_member's_sign": {"agree": 5, "disagree": 0}, "on_each_pair's_order": {"agree": 10, "disagree": 0}, "mean_difference": 0.596, "mean_absolute_difference_as_percent_of_the_mean_size": 6.7, "mean_absolute_difference_in_changes_between_members_as_percent_of_their_mean_size": 44.4}}}, {"quantity": "the threshold at 0 K of dissociative attachment, with the electron on what remains, in eV", "methods_and_checks": ["A threshold is the least energy that an electron has to bring for the parts at rest, with no barrier or resonance calculated, and a negative one means that the step gives out energy. Single points in PySCF, in a triple-zeta basis with diffuse functions (quadruple zeta for CCSD(T)), on ωB97X-D3(BJ) structures, with a shared spin–orbit shift and, unless the value is vertical, zero-point energy. A member may never have been made. Each ion has the lowest form that any start reached. Other isomers weren't searched for, and may lie lower. Thresholds of attachment aren't checked against measurements."], "members": [{"member": "e⁻ + Ru(acac)(CO) → Ru(acac)⁻ + CO", "ωB97M-V": 1.71, "PBE0-D3(BJ)": 1.97, "r²SCAN-D4": 2.1, "B2GP-PLYP-D3(BJ)": 2.0}, {"member": "e⁻ + Co(acac)(CO) → Co(acac)⁻ + CO", "ωB97M-V": 1.27, "PBE0-D3(BJ)": 1.49, "r²SCAN-D4": 1.74, "B2GP-PLYP-D3(BJ)": 2.06}, {"member": "e⁻ + Rh(acac)(CO) → Rh(acac)⁻ + CO", "note": "The methods disagree on the spin of Rh(acac)⁻: the quartet is lower in B2GP-PLYP-D3(BJ), by up to 0.12 eV. The relaxed Rh(acac)⁻ is taken as the doublet in every method. In ωB97M-V, Rh(acac)⁻ is a mixture of spins (⟨S²⟩ is 1.20, against 0.75 for a pure doublet), and no energy is corrected for that.", "ωB97M-V": 1.47, "PBE0-D3(BJ)": 1.76, "r²SCAN-D4": 1.95, "B2GP-PLYP-D3(BJ)": 2.0}, {"member": "e⁻ + Ir(acac)(CO) → Ir(acac)⁻ + CO", "note": "ωB97M-V lies 0.41 eV outside the other functionals' range for this value, so the main value is unsure. In smaller compounds of transition metals where it did so, CCSD(T) usually lay towards the others. The doublet of Ir(acac)⁻ lies too close to its quartet to be sure of its spin.", "ωB97M-V": 2.18, "PBE0-D3(BJ)": 2.59, "r²SCAN-D4": 2.7, "B2GP-PLYP-D3(BJ)": 2.62}, {"member": "e⁻ + Cu(acac)(CO) → Cu(acac)⁻ + CO", "ωB97M-V": 1.1, "PBE0-D3(BJ)": 1.23, "r²SCAN-D4": 1.56, "B2GP-PLYP-D3(BJ)": 1.46}], "agreement": {"margin": 0.05, "all methods": {"on_each_member's_sign": {"agree": 5, "disagree": 0}, "on_each_pair's_order": {"agree": 7, "disagree": 2, "too_close_to_tell": 1}}, "PBE0-D3(BJ) against ωB97M-V": {"on_each_member's_sign": {"agree": 5, "disagree": 0}, "on_each_pair's_order": {"agree": 10, "disagree": 0}, "mean_difference": 0.262, "mean_absolute_difference_as_percent_of_the_mean_size": 16.9, "mean_absolute_difference_in_changes_between_members_as_percent_of_their_mean_size": 24.2}, "r²SCAN-D4 against ωB97M-V": {"on_each_member's_sign": {"agree": 5, "disagree": 0}, "on_each_pair's_order": {"agree": 10, "disagree": 0}, "mean_difference": 0.464, "mean_absolute_difference_as_percent_of_the_mean_size": 30.0, "mean_absolute_difference_in_changes_between_members_as_percent_of_their_mean_size": 10.8}, "B2GP-PLYP-D3(BJ) against ωB97M-V": {"on_each_member's_sign": {"agree": 5, "disagree": 0}, "on_each_pair's_order": {"agree": 7, "disagree": 2, "too_close_to_tell": 1}, "mean_difference": 0.482, "mean_absolute_difference_as_percent_of_the_mean_size": 31.2, "mean_absolute_difference_in_changes_between_members_as_percent_of_their_mean_size": 45.0}}}]}